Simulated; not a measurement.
{"formula": "Sc3HfZr", "space_group": "C2/m", "property": "optical response and colour of a metal", "method": {"name": "r²SCAN", "program": "dft", "known_error": "In our tests on 21 metals, its reflectance near 633 nm missed the measured one by 4 percentage points in the median, but by 19 to 28 in copper, TiN and AuAl₂, and in an earlier test by 38 in VN."}, "notes": ["The spectrum is that of independent particles, without local fields or spin–orbit coupling. The free electrons' damping isn't calculated, but taken as 0.1 eV. The transitions between bands are smeared by 0.1 eV, and their lifetimes, which would smooth peaks and dips, are left out.", "A reflectance is a flat surface's at normal incidence, and the colour is that of its mirror reflection in daylight. They and ε are means over polarisations. The film is free-standing and has that mean ε, and the sunlight is AM1.5G. The sphere is far smaller than the wavelength, and a value for a range is a mean over photon energy.", "The lowest plasmon is taken as the first energy at which ε₁ rises through zero with an ε₂ under 2, or under 5 if that zero is sharp. The strongest peak of energy loss can lie far higher. Over 8 eV ε₁ often grazes zero, so the plasmon can be many eV wide, and another zero could have counted. Its energy hasn't been tested against measurement."], "values": {"unscreened_plasma_energy_of_free_electrons_eV": 2.52, "least_unscreened_plasma_energy_over_polarisations_eV": 2.1, "polarisation_of_plasmon_and_onset": "in the direction in which the crystal conducts best", "lowest_plasmon_eV": 14.47, "interband_onset_eV": null, "reflectance_percent": {"450 nm": 53, "550 nm": 55, "633 nm": 55, "650 nm": 55}, "permittivity_at_633_nm": {"ε1": -0.89, "ε2": 21}, "interband_ε2": {"0.5 eV": 65, "0.75 eV": 42, "1 eV": 29, "1.25 eV": 27, "1.5 eV": 24, "2 eV": 21, "3 eV": 13, "5 eV": 5.8}, "plasmonic_quality_−ε1/ε2_at_633_nm": 0.04, "colour_CIELAB": {"L*": 79, "a*": 0, "b*": 1, "C*": 1}, "sunlight_absorbed_by_an_opaque_piece_percent": 43, "daylight_through_a_10_nm_film_percent": 23, "width_of_hyperbolic_range_eV": 0.0, "absorption_of_a_small_sphere_in_water_um2_per_um3": {"400 to 700 nm": 16, "700 to 1350 nm": 5.6}, "mean_interband_ε2_from_800_to_2500_nm": 35}, "structure": {"cell": {"a": 15.024, "b": 3.191, "c": 10.929, "beta": 114.18}, "sites": [["Sc", "4i", 0.1207, 0, 0.2337], ["Sc", "4i", 0.165, 0, 0.5468], ["Sc", "4i", 0.2126, 0, 0.8546], ["Hf", "4i", 0.4752, 0, 0.3481], ["Zr", "4i", 0.4285, 0, 0.0496]], "relaxed_in": "r²SCAN", "starting_structure": "a calculated one from the Alexandria database"}, "ground_state": {"method": "r²SCAN", "program": "dft", "energy_above_hull_meV_per_atom": 65, "magnetic_order": "none"}, "notes_on_the_results": {"notes": ["The free electrons' plasma energy is 2.52 eV (3.1 along b, 2.2 at 6° from c and 2.1 nearly perpendicular to the bc plane). The plasmon is given for light polarised in the direction in which the crystal conducts best. That polarisation's ε₁ first rises through zero at 1.07 eV, but with an ε₂ of 23 that is too damped to count as a plasmon. The lowest zero that is sharp, or has little loss, is the plasmon at 14.47 eV.", "For light polarised in the direction in which the crystal conducts best, the ε₂ of the transitions between bands is already over 1 at 0.3 eV, the lowest energy that is looked at, so no onset is given. A clear window, in which it stays under 1 just above the plasmon, is looked for only where the plasmon lies under 5 eV.", "At 633 nm, by axis, ε is −2.7 + 23i at 14° from a, −0.13 + 21i at 38° from c and 0.14 + 20i along b. Depending on the polarisation, the reflectance runs from 53 to 58%, a contrast of 5 points.", "The absorption of a small sphere of it in water has no strong, clear peak between 0.5 and 5 eV, but rises to 92 μm² per μm³ by 5 eV. The sphere's plasmon needs ε₁ near −3.5 and a small ε₂.", "From 6.77 eV to 7.51 eV, ε₁ is negative for one polarisation and positive for another, and that is the widest of several such stretches. But to count as hyperbolic it has to be larger in size than ε₂ in both, and no such range is 0.05 eV wide. Within that stretch it comes nearest at 7.12 eV, where ε is −0.75 + 3.5i at 13° from c and 1.3 + 3.0i along b."]}, "run_times": {"this_property": ["r²SCAN single point with independent-particle optics (10 atoms, 300 k-points, 191 bands, k·p interpolation between the k-points): 88 s on 16 vCPUs (AMD EPYC)."]}}